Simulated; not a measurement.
{"series": "one dangling bond's passivants (at H155, a dangling bond on Ga, backed by three N) in a stack of SiO₂ on the polar faces of GaN, by the passivant", "what_changes": "the passivant", "about": "These values are gathered from the members' own records, and the series may have further members that aren't given here. A pair of members is compared in the methods that have both. The methods disagree on it if two put it in opposite orders, each by more than any stated margin, and it's otherwise too close to tell if one is within that margin. Signs are counted likewise. A percentage is null where the mean size is within the margin. Agreement between methods doesn't show that they're right.", "quantities": [{"quantity": "the binding energy against the free atoms or radicals, in eV, with the Fermi level at mid-gap in GaN", "methods_and_checks": ["Plane-wave PAW DFT, with waves that fade out about a cutoff of 510 eV and end at 561, the one k-point (¼, ¼, ¼) and 0.01 eV of Gaussian smearing. The meta-GGA r²SCAN and the screened hybrid HSE06 each relaxed all the atoms, at a fixed lattice. The learned potential PET-MAD proposed the forms. Each defect is in its lowest held charge, and a group such as OH is whole unless a note says otherwise. A layer's band edges are calculated apart, in the same functional on a k-mesh, and lined up by the potential at its inner atoms. They are the bulk material's, and lack a thin layer's confinement, though a monolayer's are those of the lone sheet. A crystal's have r²SCAN's shift from spin–orbit coupling, which nothing else has, and a glass's lie in the tails of its bands. Against 10 measured activation energies of H₂'s reaction with dangling bonds and of the H's loss, with zero-point terms, HSE06 was 0.35 eV off on average (16% of their size). That missed our marks, but beat predicting no change between like cases. The others' mean misses were: HISS 0.36 eV (17%), r²SCAN 0.39 eV (18%). At the Si and Ge of a channel, its barriers counted from H₂ in the gas were on average 0.33 eV too low (21%), and its energies to free an H atom 0.48 eV too high (18%). Some of the measured barriers count from H₂ dissolved in the oxide, which could move that first error by 0.1 eV (6%) either way. Those are all in Si, SiGe, SiC or SiO₂, and no other material's, passivant's or step's energy was checked. r²SCAN's anharmonic X–H stretches were on average 2.6% from 12 measured ones, some of them on free surfaces. That failed our check, as it did no better between like cases than predicting no change. Against 10 measured levels of dangling bonds at Si and SiC under SiO₂, HSE06 was 0.58 eV off on average (28% of the gap). That failed our check, as it did no better between like cases than predicting no change. On Si its +1/0 levels were on average 0.31 eV too low (28%), and its 0/−1 levels 0.13 eV too high (12%). On SiC those of a C adatom over a second-layer C, which may not be the measured centre, were 2.01 eV too high (62%). On the hollow site, which was tried afterwards, its +1/0 level was 0.43 eV too low (13%), and its 0/−1 level 0.92 eV too high (28%). Against 46 measured levels of main-group defects in bulk crystals, placed in the middle of such stacks' channels, HSE06 gave a value for 43, and was 0.13 eV off on average (7% of the gap). That missed our marks, but beat predicting no change between like cases. Against 24 measured levels of transition metals placed likewise, HSE06 was 0.18 eV off on average (13% of the gap). That passed our check. Against 9 measured levels in insulators, which are less surely assigned, HSE06 gave a value for 7, and was 0.54 eV off on average (8% of the insulator's calculated gap), mostly too low. That missed our marks, but beat predicting no change between like cases. Against 36 measured valence offsets at insulators, HSE06 was 0.73 eV off on average (36% of their size), mostly too low. That missed our marks, but beat predicting no change between like cases. HSE06's isotropic hyperfine couplings were a median of 22% from 9 measured ones. That missed our marks, but beat predicting no change between like cases. For SiO₂ on the polar faces of GaN, the HSE06 barrier for holes from GaN into amorphous SiO₂, at its (0001) face, is 1.16 eV (53%) under the median of 4 laboratories' measurements, which span 1.4 eV. For SiO₂ on the polar faces of GaN, the HSE06 barrier for holes from GaN into amorphous SiO₂, at its (000-1) face, is 1.60 eV (60%) under the median of 2 laboratories' measurements, which span 1.1 eV. For SiO₂ on the polar faces of GaN, the HSE06 barrier for electrons from GaN into amorphous SiO₂, at its (0001) face, is 0.31 eV (11%) over one laboratory's measurement. For SiO₂ on the polar faces of GaN, the HSE06 barrier for electrons from GaN into amorphous SiO₂, at its (000-1) face, is 1.10 eV (52%) over one laboratory's measurement."], "members": [{"member": "Br", "note": "At mid-gap HSE06 has the charge +1 when bare, and 0 with the passivant. The stack was built round an H atom at this site, so a larger passivant may have less room than one that was there as the insulator grew. In HSE06 the passivant isn't only a cap, as it also bonds to other atoms: in charge +2, Ga149, O152 and O154; in charge +1, Ga149. Such a charge's energies aren't those of one bond. In HSE06's charge 0 the passivant has left the defect's own atoms, and bonds to Ga142 and Ga149. In HSE06's charge −1 the passivant has left the defect's own atoms, and bonds to Ga142 and Ga149. In HSE06's charge −2 the passivant has left the defect's own atoms, and bonds to Ga149. With the passivant: In HSE06's charge 0, −1 and −2 every held start rebonded, so that the defect left the site at which it was made, or spread into the glass. A level to a charge that stayed includes that rearrangement, which needn't be undone when the carrier returns. With the passivant: In r²SCAN charge +1 lies 0.12 eV lower, by its relaxation alone, once the defect has moved to a site nearby, which isn't counted here.", "HSE06": 1.59, "HISS": 1.58, "r²SCAN": 2.07}, {"member": "CH₃", "note": "At mid-gap HSE06 has the charge +1 when bare, and +2 with the passivant. The stack was built round an H atom at this site, so a larger passivant may have less room than one that was there as the insulator grew. In HSE06's charge +2 the passivant has left the defect's own atoms, and bonds to O154. With the passivant: In HSE06's charge +2 every held start rebonded, so that the defect left the site at which it was made, or spread into the glass. A level to a charge that stayed includes that rearrangement, which needn't be undone when the carrier returns. With the passivant: In r²SCAN charge +1 lies 0.38 eV lower, by its relaxation alone, once the defect has moved to a site nearby, which isn't counted here.", "HSE06": 1.05, "HISS": 1.14, "r²SCAN": 0.9}, {"member": "Cl", "note": "At mid-gap HSE06 has the charge +1 when bare, and 0 with the passivant. The stack was built round an H atom at this site, so a larger passivant may have less room than one that was there as the insulator grew. In HSE06 the passivant isn't only a cap, as it also bonds to other atoms: in charge +1 and 0, Ga149. Such a charge's energies aren't those of one bond. In HSE06's charge +2 the passivant has left the defect's own atoms, and bonds to O154. With the passivant: In HSE06's charge +2 every held start rebonded, so that the defect left the site at which it was made, or spread into the glass. A level to a charge that stayed includes that rearrangement, which needn't be undone when the carrier returns.", "HSE06": 2.24, "HISS": 2.28, "r²SCAN": 2.68}, {"member": "F", "note": "At mid-gap HSE06 has the charge +1 when bare, and 0 with the passivant. The stack was built round an H atom at this site, so a larger passivant may have less room than one that was there as the insulator grew.", "HSE06": 3.81, "HISS": 3.94, "r²SCAN": 4.27}, {"member": "H", "note": "At mid-gap HSE06 has the charge +1 when bare, and +2 with the passivant. In HSE06's charge +2 the passivant has left the defect's own atoms, and bonds to O219. In HSE06's charge +1 the passivant has left the defect's own atoms, and bonds to O219. With the passivant: In HSE06's charge +2 and +1 every held start rebonded, so that the defect left the site at which it was made, or spread into the glass. A level to a charge that stayed includes that rearrangement, which needn't be undone when the carrier returns. With the passivant: In HSE06's charge +2 and +1 one of the stack's own H atoms has left its bond (Ga141–H155), which makes another defect. Its energy and levels include that reaction.", "HSE06": 1.94, "HISS": 2.01, "r²SCAN": 2.25}, {"member": "NH₂", "note": "At mid-gap HSE06 has the charge +1 when bare, and 0 with the passivant. The stack was built round an H atom at this site, so a larger passivant may have less room than one that was there as the insulator grew. In HSE06 the passivant isn't only a cap, as it also bonds to other atoms: in charge +2, O152; in charge 0, Ga149. Such a charge's energies aren't those of one bond.", "HSE06": 2.65, "HISS": 2.74, "r²SCAN": 2.97}, {"member": "O", "note": "At mid-gap HSE06 has the charge +1 when bare, and −1 with the passivant. The stack was built round an H atom at this site, so a larger passivant may have less room than one that was there as the insulator grew. In HSE06 the passivant isn't only a cap, as it also bonds to other atoms: in charge +1, O154; in charge 0, Ga149; in charge −1, Ga142 and Ga149. Such a charge's energies aren't those of one bond.", "HSE06": 3.17, "HISS": 3.0, "r²SCAN": 3.9}, {"member": "OH", "note": "At mid-gap HSE06 has the charge +1 when bare, and 0 with the passivant. The stack was built round an H atom at this site, so a larger passivant may have less room than one that was there as the insulator grew. In HSE06 the passivant isn't only a cap, as it also bonds to other atoms: in charge 0, Ga149. Such a charge's energies aren't those of one bond.", "HSE06": 3.11, "HISS": 3.21, "r²SCAN": 3.53}, {"member": "S", "note": "At mid-gap HSE06 has the charge +1 when bare, and +1 with the passivant. The stack was built round an H atom at this site, so a larger passivant may have less room than one that was there as the insulator grew. In HSE06 the passivant isn't only a cap, as it also bonds to other atoms: in charge +3, O152 and O259; in charge +2, O152; in charge +1, Ga149 and O154; in charge 0, Ga149; in charge −1, Ga142 and Ga149. Such a charge's energies aren't those of one bond. In HSE06's charge +5 the passivant has left the defect's own atoms, and bonds to O152, O223 and O259. In HSE06's charge +4 the passivant has left the defect's own atoms, and bonds to O152, O223 and O259. With the passivant: In HSE06's charge +5 and +4 every held start rebonded, so that the defect left the site at which it was made, or spread into the glass. A level to a charge that stayed includes that rearrangement, which needn't be undone when the carrier returns. With the passivant: In HSE06 these atoms have left their sites in the clean stack, by up to 1.6 Å: in charge +3, O152. The energies and levels of such a charge include that rearrangement. With the passivant: In HSE06's charge +5 and +4 the defect's rebonding has left Si198 short of a bond, about 4 Å away and 3.8 Å into the amorphous SiO₂ from interface 1, the Ga face, (0001), of GaN under SiO₂. A carrier on such an atom counts as staying at the defect, but the place given doesn't follow it there.", "HSE06": 2.67, "HISS": 2.6, "r²SCAN": 2.87}, {"member": "SH", "note": "At mid-gap HSE06 has the charge +1 when bare, and 0 with the passivant. The stack was built round an H atom at this site, so a larger passivant may have less room than one that was there as the insulator grew. In HSE06 the passivant isn't only a cap, as it also bonds to other atoms: in charge +2, O152; in charge 0, Ga149. Such a charge's energies aren't those of one bond. With the passivant: In r²SCAN charge +2 lies 0.65 eV lower, by its relaxation alone, once the defect has moved to a site nearby, which isn't counted here. With the passivant: In r²SCAN charge +1 lies 0.58 eV lower, by its relaxation alone, once the defect has moved to a site nearby, which isn't counted here.", "HSE06": 1.6, "HISS": 1.63, "r²SCAN": 2.02}], "agreement": {"margin": 0.05, "all methods": {"on_each_member's_sign": {"agree": 10, "disagree": 0}, "on_each_pair's_order": {"agree": 42, "disagree": 1, "too_close_to_tell": 2}}, "HISS against HSE06": {"on_each_member's_sign": {"agree": 10, "disagree": 0}, "on_each_pair's_order": {"agree": 42, "disagree": 1, "too_close_to_tell": 2}, "mean_difference": 0.03, "mean_absolute_difference_as_percent_of_the_mean_size": 3.4, "mean_absolute_difference_in_changes_between_members_as_percent_of_their_mean_size": 10.0}, "r²SCAN against HSE06": {"on_each_member's_sign": {"agree": 10, "disagree": 0}, "on_each_pair's_order": {"agree": 43, "disagree": 0, "too_close_to_tell": 2}, "mean_difference": 0.363, "mean_absolute_difference_as_percent_of_the_mean_size": 16.5, "mean_absolute_difference_in_changes_between_members_as_percent_of_their_mean_size": 23.9}}}, {"quantity": "the energy that passivation takes up, in eV, with atoms exchanged with their elements and the Fermi level at mid-gap in GaN", "methods_and_checks": ["Plane-wave PAW DFT, with waves that fade out about a cutoff of 510 eV and end at 561, the one k-point (¼, ¼, ¼) and 0.01 eV of Gaussian smearing. The meta-GGA r²SCAN and the screened hybrid HSE06 each relaxed all the atoms, at a fixed lattice. The learned potential PET-MAD proposed the forms. Each defect is in its lowest held charge, and a group such as OH is whole unless a note says otherwise. A layer's band edges are calculated apart, in the same functional on a k-mesh, and lined up by the potential at its inner atoms. They are the bulk material's, and lack a thin layer's confinement, though a monolayer's are those of the lone sheet. A crystal's have r²SCAN's shift from spin–orbit coupling, which nothing else has, and a glass's lie in the tails of its bands. Against 10 measured activation energies of H₂'s reaction with dangling bonds and of the H's loss, with zero-point terms, HSE06 was 0.35 eV off on average (16% of their size). That missed our marks, but beat predicting no change between like cases. The others' mean misses were: HISS 0.36 eV (17%), r²SCAN 0.39 eV (18%). At the Si and Ge of a channel, its barriers counted from H₂ in the gas were on average 0.33 eV too low (21%), and its energies to free an H atom 0.48 eV too high (18%). Some of the measured barriers count from H₂ dissolved in the oxide, which could move that first error by 0.1 eV (6%) either way. Those are all in Si, SiGe, SiC or SiO₂, and no other material's, passivant's or step's energy was checked. r²SCAN's anharmonic X–H stretches were on average 2.6% from 12 measured ones, some of them on free surfaces. That failed our check, as it did no better between like cases than predicting no change. Against 10 measured levels of dangling bonds at Si and SiC under SiO₂, HSE06 was 0.58 eV off on average (28% of the gap). That failed our check, as it did no better between like cases than predicting no change. On Si its +1/0 levels were on average 0.31 eV too low (28%), and its 0/−1 levels 0.13 eV too high (12%). On SiC those of a C adatom over a second-layer C, which may not be the measured centre, were 2.01 eV too high (62%). On the hollow site, which was tried afterwards, its +1/0 level was 0.43 eV too low (13%), and its 0/−1 level 0.92 eV too high (28%). Against 46 measured levels of main-group defects in bulk crystals, placed in the middle of such stacks' channels, HSE06 gave a value for 43, and was 0.13 eV off on average (7% of the gap). That missed our marks, but beat predicting no change between like cases. Against 24 measured levels of transition metals placed likewise, HSE06 was 0.18 eV off on average (13% of the gap). That passed our check. Against 9 measured levels in insulators, which are less surely assigned, HSE06 gave a value for 7, and was 0.54 eV off on average (8% of the insulator's calculated gap), mostly too low. That missed our marks, but beat predicting no change between like cases. Against 36 measured valence offsets at insulators, HSE06 was 0.73 eV off on average (36% of their size), mostly too low. That missed our marks, but beat predicting no change between like cases. HSE06's isotropic hyperfine couplings were a median of 22% from 9 measured ones. That missed our marks, but beat predicting no change between like cases. For SiO₂ on the polar faces of GaN, the HSE06 barrier for holes from GaN into amorphous SiO₂, at its (0001) face, is 1.16 eV (53%) under the median of 4 laboratories' measurements, which span 1.4 eV. For SiO₂ on the polar faces of GaN, the HSE06 barrier for holes from GaN into amorphous SiO₂, at its (000-1) face, is 1.60 eV (60%) under the median of 2 laboratories' measurements, which span 1.1 eV. For SiO₂ on the polar faces of GaN, the HSE06 barrier for electrons from GaN into amorphous SiO₂, at its (0001) face, is 0.31 eV (11%) over one laboratory's measurement. For SiO₂ on the polar faces of GaN, the HSE06 barrier for electrons from GaN into amorphous SiO₂, at its (000-1) face, is 1.10 eV (52%) over one laboratory's measurement."], "members": [{"member": "Br", "note": "At mid-gap HSE06 has the charge +1 when bare, and 0 with the passivant. The stack was built round an H atom at this site, so a larger passivant may have less room than one that was there as the insulator grew. In HSE06 the passivant isn't only a cap, as it also bonds to other atoms: in charge +2, Ga149, O152 and O154; in charge +1, Ga149. Such a charge's energies aren't those of one bond. In HSE06's charge 0 the passivant has left the defect's own atoms, and bonds to Ga142 and Ga149. In HSE06's charge −1 the passivant has left the defect's own atoms, and bonds to Ga142 and Ga149. In HSE06's charge −2 the passivant has left the defect's own atoms, and bonds to Ga149. With the passivant: In HSE06's charge 0, −1 and −2 every held start rebonded, so that the defect left the site at which it was made, or spread into the glass. A level to a charge that stayed includes that rearrangement, which needn't be undone when the carrier returns. With the passivant: In r²SCAN charge +1 lies 0.12 eV lower, by its relaxation alone, once the defect has moved to a site nearby, which isn't counted here.", "HSE06": -0.45, "HISS": -0.52, "r²SCAN": -0.92}, {"member": "CH₃", "note": "At mid-gap HSE06 has the charge +1 when bare, and +2 with the passivant. The stack was built round an H atom at this site, so a larger passivant may have less room than one that was there as the insulator grew. In HSE06's charge +2 the passivant has left the defect's own atoms, and bonds to O154. With the passivant: In HSE06's charge +2 every held start rebonded, so that the defect left the site at which it was made, or spread into the glass. A level to a charge that stayed includes that rearrangement, which needn't be undone when the carrier returns. With the passivant: In r²SCAN charge +1 lies 0.38 eV lower, by its relaxation alone, once the defect has moved to a site nearby, which isn't counted here.", "HSE06": 0.05, "HISS": -0.14, "r²SCAN": 0.2}, {"member": "Cl", "note": "At mid-gap HSE06 has the charge +1 when bare, and 0 with the passivant. The stack was built round an H atom at this site, so a larger passivant may have less room than one that was there as the insulator grew. In HSE06 the passivant isn't only a cap, as it also bonds to other atoms: in charge +1 and 0, Ga149. Such a charge's energies aren't those of one bond. In HSE06's charge +2 the passivant has left the defect's own atoms, and bonds to O154. With the passivant: In HSE06's charge +2 every held start rebonded, so that the defect left the site at which it was made, or spread into the glass. A level to a charge that stayed includes that rearrangement, which needn't be undone when the carrier returns.", "HSE06": -0.93, "HISS": -1.07, "r²SCAN": -1.38}, {"member": "F", "note": "At mid-gap HSE06 has the charge +1 when bare, and 0 with the passivant. The stack was built round an H atom at this site, so a larger passivant may have less room than one that was there as the insulator grew.", "HSE06": -3.03, "HISS": -3.29, "r²SCAN": -3.42}, {"member": "Ge in place of the Ga", "note": "At mid-gap HSE06 has the charge +1 when bare, and +1 with the passivant.", "HSE06": 1.18, "HISS": 1.3, "r²SCAN": 1.1}, {"member": "H", "note": "At mid-gap HSE06 has the charge +1 when bare, and +2 with the passivant. In HSE06's charge +2 the passivant has left the defect's own atoms, and bonds to O219. In HSE06's charge +1 the passivant has left the defect's own atoms, and bonds to O219. With the passivant: In HSE06's charge +2 and +1 every held start rebonded, so that the defect left the site at which it was made, or spread into the glass. A level to a charge that stayed includes that rearrangement, which needn't be undone when the carrier returns. With the passivant: In HSE06's charge +2 and +1 one of the stack's own H atoms has left its bond (Ga141–H155), which makes another defect. Its energy and levels include that reaction.", "HSE06": 0.32, "HISS": 0.25, "r²SCAN": 0.08}, {"member": "Mg in place of the Ga", "note": "At mid-gap HSE06 has the charge +1 when bare, and 0 with the passivant.", "HSE06": -0.85, "HISS": -1.03, "r²SCAN": -1.13}, {"member": "NH₂", "note": "At mid-gap HSE06 has the charge +1 when bare, and 0 with the passivant. The stack was built round an H atom at this site, so a larger passivant may have less room than one that was there as the insulator grew. In HSE06 the passivant isn't only a cap, as it also bonds to other atoms: in charge +2, O152; in charge 0, Ga149. Such a charge's energies aren't those of one bond.", "HSE06": -1.17, "HISS": -1.39, "r²SCAN": -1.49}, {"member": "O", "note": "At mid-gap HSE06 has the charge +1 when bare, and −1 with the passivant. The stack was built round an H atom at this site, so a larger passivant may have less room than one that was there as the insulator grew. In HSE06 the passivant isn't only a cap, as it also bonds to other atoms: in charge +1, O154; in charge 0, Ga149; in charge −1, Ga142 and Ga149. Such a charge's energies aren't those of one bond.", "HSE06": -0.46, "HISS": -0.47, "r²SCAN": -1.07}, {"member": "OH", "note": "At mid-gap HSE06 has the charge +1 when bare, and 0 with the passivant. The stack was built round an H atom at this site, so a larger passivant may have less room than one that was there as the insulator grew. In HSE06 the passivant isn't only a cap, as it also bonds to other atoms: in charge 0, Ga149. Such a charge's energies aren't those of one bond.", "HSE06": -2.72, "HISS": -2.98, "r²SCAN": -3.08}, {"member": "S", "note": "At mid-gap HSE06 has the charge +1 when bare, and +1 with the passivant. The stack was built round an H atom at this site, so a larger passivant may have less room than one that was there as the insulator grew. In HSE06 the passivant isn't only a cap, as it also bonds to other atoms: in charge +3, O152 and O259; in charge +2, O152; in charge +1, Ga149 and O154; in charge 0, Ga149; in charge −1, Ga142 and Ga149. Such a charge's energies aren't those of one bond. In HSE06's charge +5 the passivant has left the defect's own atoms, and bonds to O152, O223 and O259. In HSE06's charge +4 the passivant has left the defect's own atoms, and bonds to O152, O223 and O259. With the passivant: In HSE06's charge +5 and +4 every held start rebonded, so that the defect left the site at which it was made, or spread into the glass. A level to a charge that stayed includes that rearrangement, which needn't be undone when the carrier returns. With the passivant: In HSE06 these atoms have left their sites in the clean stack, by up to 1.6 Å: in charge +3, O152. The energies and levels of such a charge include that rearrangement. With the passivant: In HSE06's charge +5 and +4 the defect's rebonding has left Si198 short of a bond, about 4 Å away and 3.8 Å into the amorphous SiO₂ from interface 1, the Ga face, (0001), of GaN under SiO₂. A carrier on such an atom counts as staying at the defect, but the place given doesn't follow it there.", "HSE06": 0.17, "HISS": 0.09, "r²SCAN": 0.07}, {"member": "SH", "note": "At mid-gap HSE06 has the charge +1 when bare, and 0 with the passivant. The stack was built round an H atom at this site, so a larger passivant may have less room than one that was there as the insulator grew. In HSE06 the passivant isn't only a cap, as it also bonds to other atoms: in charge +2, O152; in charge 0, Ga149. Such a charge's energies aren't those of one bond. With the passivant: In r²SCAN charge +2 lies 0.65 eV lower, by its relaxation alone, once the defect has moved to a site nearby, which isn't counted here. With the passivant: In r²SCAN charge +1 lies 0.58 eV lower, by its relaxation alone, once the defect has moved to a site nearby, which isn't counted here.", "HSE06": -0.26, "HISS": -0.39, "r²SCAN": -0.58}, {"member": "Si in place of the Ga", "note": "At mid-gap HSE06 has the charge +1 when bare, and +2 with the passivant.", "HSE06": -0.5, "HISS": -0.44, "r²SCAN": -0.36}, {"member": "Zn in place of the Ga", "note": "At mid-gap HSE06 has the charge +1 when bare, and 0 with the passivant.", "HSE06": 0.63, "HISS": 0.53, "r²SCAN": 0.52}], "agreement": {"margin": 0.05, "all methods": {"on_each_member's_sign": {"agree": 13, "disagree": 1}, "on_each_pair's_order": {"agree": 83, "disagree": 3, "too_close_to_tell": 5}}, "HISS against HSE06": {"on_each_member's_sign": {"agree": 13, "disagree": 0, "too_close_to_tell": 1}, "on_each_pair's_order": {"agree": 86, "disagree": 0, "too_close_to_tell": 5}, "mean_difference": -0.109, "mean_absolute_difference_as_percent_of_the_mean_size": 14.9, "mean_absolute_difference_in_changes_between_members_as_percent_of_their_mean_size": 10.1}, "r²SCAN against HSE06": {"on_each_member's_sign": {"agree": 13, "disagree": 0, "too_close_to_tell": 1}, "on_each_pair's_order": {"agree": 84, "disagree": 3, "too_close_to_tell": 4}, "mean_difference": -0.246, "mean_absolute_difference_as_percent_of_the_mean_size": 31.6, "mean_absolute_difference_in_changes_between_members_as_percent_of_their_mean_size": 19.9}}}, {"quantity": "the level +2/+1 with the passivant, in eV over the valence edge of GaN", "methods_and_checks": ["Plane-wave PAW DFT, with waves that fade out about a cutoff of 510 eV and end at 561, the one k-point (¼, ¼, ¼) and 0.01 eV of Gaussian smearing. The meta-GGA r²SCAN and the screened hybrid HSE06 each relaxed all the atoms, at a fixed lattice. The learned potential PET-MAD proposed the forms. Each defect is in its lowest held charge, and a group such as OH is whole unless a note says otherwise. A layer's band edges are calculated apart, in the same functional on a k-mesh, and lined up by the potential at its inner atoms. They are the bulk material's, and lack a thin layer's confinement, though a monolayer's are those of the lone sheet. A crystal's have r²SCAN's shift from spin–orbit coupling, which nothing else has, and a glass's lie in the tails of its bands. Against 10 measured activation energies of H₂'s reaction with dangling bonds and of the H's loss, with zero-point terms, HSE06 was 0.35 eV off on average (16% of their size). That missed our marks, but beat predicting no change between like cases. The others' mean misses were: HISS 0.36 eV (17%), r²SCAN 0.39 eV (18%). At the Si and Ge of a channel, its barriers counted from H₂ in the gas were on average 0.33 eV too low (21%), and its energies to free an H atom 0.48 eV too high (18%). Some of the measured barriers count from H₂ dissolved in the oxide, which could move that first error by 0.1 eV (6%) either way. Those are all in Si, SiGe, SiC or SiO₂, and no other material's, passivant's or step's energy was checked. r²SCAN's anharmonic X–H stretches were on average 2.6% from 12 measured ones, some of them on free surfaces. That failed our check, as it did no better between like cases than predicting no change. Against 10 measured levels of dangling bonds at Si and SiC under SiO₂, HSE06 was 0.58 eV off on average (28% of the gap). That failed our check, as it did no better between like cases than predicting no change. On Si its +1/0 levels were on average 0.31 eV too low (28%), and its 0/−1 levels 0.13 eV too high (12%). On SiC those of a C adatom over a second-layer C, which may not be the measured centre, were 2.01 eV too high (62%). On the hollow site, which was tried afterwards, its +1/0 level was 0.43 eV too low (13%), and its 0/−1 level 0.92 eV too high (28%). Against 46 measured levels of main-group defects in bulk crystals, placed in the middle of such stacks' channels, HSE06 gave a value for 43, and was 0.13 eV off on average (7% of the gap). That missed our marks, but beat predicting no change between like cases. Against 24 measured levels of transition metals placed likewise, HSE06 was 0.18 eV off on average (13% of the gap). That passed our check. Against 9 measured levels in insulators, which are less surely assigned, HSE06 gave a value for 7, and was 0.54 eV off on average (8% of the insulator's calculated gap), mostly too low. That missed our marks, but beat predicting no change between like cases. Against 36 measured valence offsets at insulators, HSE06 was 0.73 eV off on average (36% of their size), mostly too low. That missed our marks, but beat predicting no change between like cases. HSE06's isotropic hyperfine couplings were a median of 22% from 9 measured ones. That missed our marks, but beat predicting no change between like cases. For SiO₂ on the polar faces of GaN, the HSE06 barrier for holes from GaN into amorphous SiO₂, at its (0001) face, is 1.16 eV (53%) under the median of 4 laboratories' measurements, which span 1.4 eV. For SiO₂ on the polar faces of GaN, the HSE06 barrier for holes from GaN into amorphous SiO₂, at its (000-1) face, is 1.60 eV (60%) under the median of 2 laboratories' measurements, which span 1.1 eV. For SiO₂ on the polar faces of GaN, the HSE06 barrier for electrons from GaN into amorphous SiO₂, at its (0001) face, is 0.31 eV (11%) over one laboratory's measurement. For SiO₂ on the polar faces of GaN, the HSE06 barrier for electrons from GaN into amorphous SiO₂, at its (000-1) face, is 1.10 eV (52%) over one laboratory's measurement."], "members": [{"member": "Br", "note": "In HSE06 these two charges are never the lowest together. The stack was built round an H atom at this site, so a larger passivant may have less room than one that was there as the insulator grew. In HSE06 the passivant isn't only a cap, as it also bonds to other atoms: in charge +2, Ga149, O152 and O154; in charge +1, Ga149. Such a charge's energies aren't those of one bond. In HSE06's charge 0 the passivant has left the defect's own atoms, and bonds to Ga142 and Ga149. In HSE06's charge −1 the passivant has left the defect's own atoms, and bonds to Ga142 and Ga149. In HSE06's charge −2 the passivant has left the defect's own atoms, and bonds to Ga149. With the passivant: In HSE06's charge 0, −1 and −2 every held start rebonded, so that the defect left the site at which it was made, or spread into the glass. A level to a charge that stayed includes that rearrangement, which needn't be undone when the carrier returns. With the passivant: In r²SCAN charge +1 lies 0.12 eV lower, by its relaxation alone, once the defect has moved to a site nearby, which isn't counted here.", "HSE06": 0.72, "HISS": 1.06, "TASK": -0.07, "r²SCAN": 0.03}, {"member": "CH₃", "note": "In HSE06 these two charges are never the lowest together. The stack was built round an H atom at this site, so a larger passivant may have less room than one that was there as the insulator grew. In HSE06's charge +2 the passivant has left the defect's own atoms, and bonds to O154. With the passivant: In HSE06's charge +2 every held start rebonded, so that the defect left the site at which it was made, or spread into the glass. A level to a charge that stayed includes that rearrangement, which needn't be undone when the carrier returns. With the passivant: In r²SCAN charge +1 lies 0.38 eV lower, by its relaxation alone, once the defect has moved to a site nearby, which isn't counted here.", "HSE06": 3.18, "HISS": 3.62, "TASK": 2.62, "r²SCAN": 2.3}, {"member": "Cl", "note": "In HSE06 these two charges are never the lowest together. The stack was built round an H atom at this site, so a larger passivant may have less room than one that was there as the insulator grew. In HSE06 the passivant isn't only a cap, as it also bonds to other atoms: in charge +1 and 0, Ga149. Such a charge's energies aren't those of one bond. In HSE06's charge +2 the passivant has left the defect's own atoms, and bonds to O154. With the passivant: In HSE06's charge +2 every held start rebonded, so that the defect left the site at which it was made, or spread into the glass. A level to a charge that stayed includes that rearrangement, which needn't be undone when the carrier returns.", "HSE06": 0.28, "HISS": 0.71, "TASK": -0.63, "r²SCAN": -0.49}, {"member": "Ge in place of the Ga", "HSE06": 1.17, "HISS": 1.54, "TASK": 0.62, "r²SCAN": 0.52}, {"member": "H", "note": "In HSE06 these two charges are never the lowest together. In HSE06's charge +2 the passivant has left the defect's own atoms, and bonds to O219. In HSE06's charge +1 the passivant has left the defect's own atoms, and bonds to O219. With the passivant: In HSE06's charge +2 and +1 every held start rebonded, so that the defect left the site at which it was made, or spread into the glass. A level to a charge that stayed includes that rearrangement, which needn't be undone when the carrier returns. With the passivant: In HSE06's charge +2 and +1 one of the stack's own H atoms has left its bond (Ga141–H155), which makes another defect. Its energy and levels include that reaction.", "HSE06": 2.45, "HISS": 2.87, "TASK": 2.01}, {"member": "NH₂", "note": "In HSE06 these two charges are never the lowest together. The stack was built round an H atom at this site, so a larger passivant may have less room than one that was there as the insulator grew. In HSE06 the passivant isn't only a cap, as it also bonds to other atoms: in charge +2, O152; in charge 0, Ga149. Such a charge's energies aren't those of one bond.", "HSE06": 1.06, "HISS": 1.32, "TASK": 0.11, "r²SCAN": 0.23}, {"member": "S", "note": "The stack was built round an H atom at this site, so a larger passivant may have less room than one that was there as the insulator grew. In HSE06 the passivant isn't only a cap, as it also bonds to other atoms: in charge +3, O152 and O259; in charge +2, O152; in charge +1, Ga149 and O154; in charge 0, Ga149; in charge −1, Ga142 and Ga149. Such a charge's energies aren't those of one bond. In HSE06's charge +5 the passivant has left the defect's own atoms, and bonds to O152, O223 and O259. In HSE06's charge +4 the passivant has left the defect's own atoms, and bonds to O152, O223 and O259. With the passivant: In HSE06's charge +5 and +4 every held start rebonded, so that the defect left the site at which it was made, or spread into the glass. A level to a charge that stayed includes that rearrangement, which needn't be undone when the carrier returns. With the passivant: In HSE06 these atoms have left their sites in the clean stack, by up to 1.6 Å: in charge +3, O152. The energies and levels of such a charge include that rearrangement. With the passivant: In HSE06's charge +5 and +4 the defect's rebonding has left Si198 short of a bond, about 4 Å away and 3.8 Å into the amorphous SiO₂ from interface 1, the Ga face, (0001), of GaN under SiO₂. A carrier on such an atom counts as staying at the defect, but the place given doesn't follow it there.", "HSE06": -0.24, "HISS": 0.18, "TASK": -0.94, "r²SCAN": -0.74}, {"member": "SH", "note": "In HSE06 these two charges are never the lowest together. The stack was built round an H atom at this site, so a larger passivant may have less room than one that was there as the insulator grew. In HSE06 the passivant isn't only a cap, as it also bonds to other atoms: in charge +2, O152; in charge 0, Ga149. Such a charge's energies aren't those of one bond. With the passivant: In r²SCAN charge +2 lies 0.65 eV lower, by its relaxation alone, once the defect has moved to a site nearby, which isn't counted here. With the passivant: In r²SCAN charge +1 lies 0.58 eV lower, by its relaxation alone, once the defect has moved to a site nearby, which isn't counted here.", "HSE06": 1.57, "HISS": 1.94, "TASK": 0.84, "r²SCAN": 0.83}, {"member": "Si in place of the Ga", "HSE06": 1.94, "HISS": 2.33, "TASK": 1.51, "r²SCAN": 1.28}], "agreement": {"margin": 0.05, "HISS against HSE06": {"on_each_member's_sign": {"agree": 8, "disagree": 1}, "on_each_pair's_order": {"agree": 36, "disagree": 0}, "mean_difference": 0.382, "mean_absolute_difference_as_percent_of_the_mean_size": 27.3, "mean_absolute_difference_in_changes_between_members_as_percent_of_their_mean_size": 4.9}, "TASK against HSE06": {"on_each_member's_sign": {"agree": 7, "disagree": 2}, "on_each_pair's_order": {"agree": 36, "disagree": 0}, "mean_difference": -0.673, "mean_absolute_difference_as_percent_of_the_mean_size": 48.1, "mean_absolute_difference_in_changes_between_members_as_percent_of_their_mean_size": 17.9}, "r²SCAN against HSE06": {"on_each_member's_sign": {"agree": 6, "disagree": 1, "too_close_to_tell": 1}, "on_each_pair's_order": {"agree": 28, "disagree": 0}, "mean_difference": -0.715, "mean_absolute_difference_as_percent_of_the_mean_size": 56.3, "mean_absolute_difference_in_changes_between_members_as_percent_of_their_mean_size": 11.3}}}, {"quantity": "the level +2/0 with the passivant, in eV over the valence edge of GaN", "methods_and_checks": ["Plane-wave PAW DFT, with waves that fade out about a cutoff of 510 eV and end at 561, the one k-point (¼, ¼, ¼) and 0.01 eV of Gaussian smearing. The meta-GGA r²SCAN and the screened hybrid HSE06 each relaxed all the atoms, at a fixed lattice. The learned potential PET-MAD proposed the forms. Each defect is in its lowest held charge, and a group such as OH is whole unless a note says otherwise. A layer's band edges are calculated apart, in the same functional on a k-mesh, and lined up by the potential at its inner atoms. They are the bulk material's, and lack a thin layer's confinement, though a monolayer's are those of the lone sheet. A crystal's have r²SCAN's shift from spin–orbit coupling, which nothing else has, and a glass's lie in the tails of its bands. Against 10 measured activation energies of H₂'s reaction with dangling bonds and of the H's loss, with zero-point terms, HSE06 was 0.35 eV off on average (16% of their size). That missed our marks, but beat predicting no change between like cases. The others' mean misses were: HISS 0.36 eV (17%), r²SCAN 0.39 eV (18%). At the Si and Ge of a channel, its barriers counted from H₂ in the gas were on average 0.33 eV too low (21%), and its energies to free an H atom 0.48 eV too high (18%). Some of the measured barriers count from H₂ dissolved in the oxide, which could move that first error by 0.1 eV (6%) either way. Those are all in Si, SiGe, SiC or SiO₂, and no other material's, passivant's or step's energy was checked. r²SCAN's anharmonic X–H stretches were on average 2.6% from 12 measured ones, some of them on free surfaces. That failed our check, as it did no better between like cases than predicting no change. Against 10 measured levels of dangling bonds at Si and SiC under SiO₂, HSE06 was 0.58 eV off on average (28% of the gap). That failed our check, as it did no better between like cases than predicting no change. On Si its +1/0 levels were on average 0.31 eV too low (28%), and its 0/−1 levels 0.13 eV too high (12%). On SiC those of a C adatom over a second-layer C, which may not be the measured centre, were 2.01 eV too high (62%). On the hollow site, which was tried afterwards, its +1/0 level was 0.43 eV too low (13%), and its 0/−1 level 0.92 eV too high (28%). Against 46 measured levels of main-group defects in bulk crystals, placed in the middle of such stacks' channels, HSE06 gave a value for 43, and was 0.13 eV off on average (7% of the gap). That missed our marks, but beat predicting no change between like cases. Against 24 measured levels of transition metals placed likewise, HSE06 was 0.18 eV off on average (13% of the gap). That passed our check. Against 9 measured levels in insulators, which are less surely assigned, HSE06 gave a value for 7, and was 0.54 eV off on average (8% of the insulator's calculated gap), mostly too low. That missed our marks, but beat predicting no change between like cases. Against 36 measured valence offsets at insulators, HSE06 was 0.73 eV off on average (36% of their size), mostly too low. That missed our marks, but beat predicting no change between like cases. HSE06's isotropic hyperfine couplings were a median of 22% from 9 measured ones. That missed our marks, but beat predicting no change between like cases. For SiO₂ on the polar faces of GaN, the HSE06 barrier for holes from GaN into amorphous SiO₂, at its (0001) face, is 1.16 eV (53%) under the median of 4 laboratories' measurements, which span 1.4 eV. For SiO₂ on the polar faces of GaN, the HSE06 barrier for holes from GaN into amorphous SiO₂, at its (000-1) face, is 1.60 eV (60%) under the median of 2 laboratories' measurements, which span 1.1 eV. For SiO₂ on the polar faces of GaN, the HSE06 barrier for electrons from GaN into amorphous SiO₂, at its (0001) face, is 0.31 eV (11%) over one laboratory's measurement. For SiO₂ on the polar faces of GaN, the HSE06 barrier for electrons from GaN into amorphous SiO₂, at its (000-1) face, is 1.10 eV (52%) over one laboratory's measurement."], "members": [{"member": "Br", "note": "The stack was built round an H atom at this site, so a larger passivant may have less room than one that was there as the insulator grew. In HSE06 the passivant isn't only a cap, as it also bonds to other atoms: in charge +2, Ga149, O152 and O154; in charge +1, Ga149. Such a charge's energies aren't those of one bond. In HSE06's charge 0 the passivant has left the defect's own atoms, and bonds to Ga142 and Ga149. In HSE06's charge −1 the passivant has left the defect's own atoms, and bonds to Ga142 and Ga149. In HSE06's charge −2 the passivant has left the defect's own atoms, and bonds to Ga149. With the passivant: In HSE06's charge 0, −1 and −2 every held start rebonded, so that the defect left the site at which it was made, or spread into the glass. A level to a charge that stayed includes that rearrangement, which needn't be undone when the carrier returns. With the passivant: In r²SCAN charge +1 lies 0.12 eV lower, by its relaxation alone, once the defect has moved to a site nearby, which isn't counted here.", "HSE06": 0.6, "HISS": 0.95, "TASK": -0.19, "r²SCAN": 0.01}, {"member": "CH₃", "note": "The stack was built round an H atom at this site, so a larger passivant may have less room than one that was there as the insulator grew. In HSE06's charge +2 the passivant has left the defect's own atoms, and bonds to O154. With the passivant: In HSE06's charge +2 every held start rebonded, so that the defect left the site at which it was made, or spread into the glass. A level to a charge that stayed includes that rearrangement, which needn't be undone when the carrier returns. With the passivant: In r²SCAN charge +1 lies 0.38 eV lower, by its relaxation alone, once the defect has moved to a site nearby, which isn't counted here.", "HSE06": 1.92, "HISS": 2.35, "TASK": 1.39, "r²SCAN": 1.26}, {"member": "Cl", "note": "The stack was built round an H atom at this site, so a larger passivant may have less room than one that was there as the insulator grew. In HSE06 the passivant isn't only a cap, as it also bonds to other atoms: in charge +1 and 0, Ga149. Such a charge's energies aren't those of one bond. In HSE06's charge +2 the passivant has left the defect's own atoms, and bonds to O154. With the passivant: In HSE06's charge +2 every held start rebonded, so that the defect left the site at which it was made, or spread into the glass. A level to a charge that stayed includes that rearrangement, which needn't be undone when the carrier returns.", "HSE06": 0.19, "HISS": 0.52, "TASK": -0.61, "r²SCAN": -0.4}, {"member": "H", "note": "In HSE06's charge +2 the passivant has left the defect's own atoms, and bonds to O219. In HSE06's charge +1 the passivant has left the defect's own atoms, and bonds to O219. With the passivant: In HSE06's charge +2 and +1 every held start rebonded, so that the defect left the site at which it was made, or spread into the glass. A level to a charge that stayed includes that rearrangement, which needn't be undone when the carrier returns. With the passivant: In HSE06's charge +2 and +1 one of the stack's own H atoms has left its bond (Ga141–H155), which makes another defect. Its energy and levels include that reaction.", "HSE06": 1.61, "HISS": 1.98, "TASK": 1.0}, {"member": "NH₂", "note": "The stack was built round an H atom at this site, so a larger passivant may have less room than one that was there as the insulator grew. In HSE06 the passivant isn't only a cap, as it also bonds to other atoms: in charge +2, O152; in charge 0, Ga149. Such a charge's energies aren't those of one bond.", "HSE06": 0.71, "HISS": 1.09, "TASK": -0.06, "r²SCAN": 0.07}, {"member": "SH", "note": "The stack was built round an H atom at this site, so a larger passivant may have less room than one that was there as the insulator grew. In HSE06 the passivant isn't only a cap, as it also bonds to other atoms: in charge +2, O152; in charge 0, Ga149. Such a charge's energies aren't those of one bond. With the passivant: In r²SCAN charge +2 lies 0.65 eV lower, by its relaxation alone, once the defect has moved to a site nearby, which isn't counted here. With the passivant: In r²SCAN charge +1 lies 0.58 eV lower, by its relaxation alone, once the defect has moved to a site nearby, which isn't counted here.", "HSE06": 1.08, "HISS": 1.49, "TASK": 0.34, "r²SCAN": 0.45}], "agreement": {"margin": 0.05, "HISS against HSE06": {"on_each_member's_sign": {"agree": 6, "disagree": 0}, "on_each_pair's_order": {"agree": 15, "disagree": 0}, "mean_difference": 0.378, "mean_absolute_difference_as_percent_of_the_mean_size": 37.2, "mean_absolute_difference_in_changes_between_members_as_percent_of_their_mean_size": 5.7}, "TASK against HSE06": {"on_each_member's_sign": {"agree": 3, "disagree": 3}, "on_each_pair's_order": {"agree": 15, "disagree": 0}, "mean_difference": -0.707, "mean_absolute_difference_as_percent_of_the_mean_size": 69.4, "mean_absolute_difference_in_changes_between_members_as_percent_of_their_mean_size": 15.9}, "r²SCAN against HSE06": {"on_each_member's_sign": {"agree": 3, "disagree": 1, "too_close_to_tell": 1}, "on_each_pair's_order": {"agree": 10, "disagree": 0}, "mean_difference": -0.622, "mean_absolute_difference_as_percent_of_the_mean_size": 69.1, "mean_absolute_difference_in_changes_between_members_as_percent_of_their_mean_size": 4.8}}}, {"quantity": "the level +1/0 with the passivant, in eV over the valence edge of GaN", "methods_and_checks": ["Plane-wave PAW DFT, with waves that fade out about a cutoff of 510 eV and end at 561, the one k-point (¼, ¼, ¼) and 0.01 eV of Gaussian smearing. The meta-GGA r²SCAN and the screened hybrid HSE06 each relaxed all the atoms, at a fixed lattice. The learned potential PET-MAD proposed the forms. Each defect is in its lowest held charge, and a group such as OH is whole unless a note says otherwise. A layer's band edges are calculated apart, in the same functional on a k-mesh, and lined up by the potential at its inner atoms. They are the bulk material's, and lack a thin layer's confinement, though a monolayer's are those of the lone sheet. A crystal's have r²SCAN's shift from spin–orbit coupling, which nothing else has, and a glass's lie in the tails of its bands. Against 10 measured activation energies of H₂'s reaction with dangling bonds and of the H's loss, with zero-point terms, HSE06 was 0.35 eV off on average (16% of their size). That missed our marks, but beat predicting no change between like cases. The others' mean misses were: HISS 0.36 eV (17%), r²SCAN 0.39 eV (18%). At the Si and Ge of a channel, its barriers counted from H₂ in the gas were on average 0.33 eV too low (21%), and its energies to free an H atom 0.48 eV too high (18%). Some of the measured barriers count from H₂ dissolved in the oxide, which could move that first error by 0.1 eV (6%) either way. Those are all in Si, SiGe, SiC or SiO₂, and no other material's, passivant's or step's energy was checked. r²SCAN's anharmonic X–H stretches were on average 2.6% from 12 measured ones, some of them on free surfaces. That failed our check, as it did no better between like cases than predicting no change. Against 10 measured levels of dangling bonds at Si and SiC under SiO₂, HSE06 was 0.58 eV off on average (28% of the gap). That failed our check, as it did no better between like cases than predicting no change. On Si its +1/0 levels were on average 0.31 eV too low (28%), and its 0/−1 levels 0.13 eV too high (12%). On SiC those of a C adatom over a second-layer C, which may not be the measured centre, were 2.01 eV too high (62%). On the hollow site, which was tried afterwards, its +1/0 level was 0.43 eV too low (13%), and its 0/−1 level 0.92 eV too high (28%). Against 46 measured levels of main-group defects in bulk crystals, placed in the middle of such stacks' channels, HSE06 gave a value for 43, and was 0.13 eV off on average (7% of the gap). That missed our marks, but beat predicting no change between like cases. Against 24 measured levels of transition metals placed likewise, HSE06 was 0.18 eV off on average (13% of the gap). That passed our check. Against 9 measured levels in insulators, which are less surely assigned, HSE06 gave a value for 7, and was 0.54 eV off on average (8% of the insulator's calculated gap), mostly too low. That missed our marks, but beat predicting no change between like cases. Against 36 measured valence offsets at insulators, HSE06 was 0.73 eV off on average (36% of their size), mostly too low. That missed our marks, but beat predicting no change between like cases. HSE06's isotropic hyperfine couplings were a median of 22% from 9 measured ones. That missed our marks, but beat predicting no change between like cases. For SiO₂ on the polar faces of GaN, the HSE06 barrier for holes from GaN into amorphous SiO₂, at its (0001) face, is 1.16 eV (53%) under the median of 4 laboratories' measurements, which span 1.4 eV. For SiO₂ on the polar faces of GaN, the HSE06 barrier for holes from GaN into amorphous SiO₂, at its (000-1) face, is 1.60 eV (60%) under the median of 2 laboratories' measurements, which span 1.1 eV. For SiO₂ on the polar faces of GaN, the HSE06 barrier for electrons from GaN into amorphous SiO₂, at its (0001) face, is 0.31 eV (11%) over one laboratory's measurement. For SiO₂ on the polar faces of GaN, the HSE06 barrier for electrons from GaN into amorphous SiO₂, at its (000-1) face, is 1.10 eV (52%) over one laboratory's measurement."], "members": [{"member": "Br", "note": "In HSE06 these two charges are never the lowest together. The stack was built round an H atom at this site, so a larger passivant may have less room than one that was there as the insulator grew. In HSE06 the passivant isn't only a cap, as it also bonds to other atoms: in charge +2, Ga149, O152 and O154; in charge +1, Ga149. Such a charge's energies aren't those of one bond. In HSE06's charge 0 the passivant has left the defect's own atoms, and bonds to Ga142 and Ga149. In HSE06's charge −1 the passivant has left the defect's own atoms, and bonds to Ga142 and Ga149. In HSE06's charge −2 the passivant has left the defect's own atoms, and bonds to Ga149. With the passivant: In HSE06's charge 0, −1 and −2 every held start rebonded, so that the defect left the site at which it was made, or spread into the glass. A level to a charge that stayed includes that rearrangement, which needn't be undone when the carrier returns. With the passivant: In r²SCAN charge +1 lies 0.12 eV lower, by its relaxation alone, once the defect has moved to a site nearby, which isn't counted here.", "HSE06": 0.48, "HISS": 0.84, "TASK": -0.31, "r²SCAN": -0.02}, {"member": "CH₃", "note": "In HSE06 these two charges are never the lowest together. The stack was built round an H atom at this site, so a larger passivant may have less room than one that was there as the insulator grew. In HSE06's charge +2 the passivant has left the defect's own atoms, and bonds to O154. With the passivant: In HSE06's charge +2 every held start rebonded, so that the defect left the site at which it was made, or spread into the glass. A level to a charge that stayed includes that rearrangement, which needn't be undone when the carrier returns. With the passivant: In r²SCAN charge +1 lies 0.38 eV lower, by its relaxation alone, once the defect has moved to a site nearby, which isn't counted here.", "HSE06": 0.66, "HISS": 1.08, "TASK": 0.16, "r²SCAN": 0.21}, {"member": "Cl", "note": "In HSE06 these two charges are never the lowest together. The stack was built round an H atom at this site, so a larger passivant may have less room than one that was there as the insulator grew. In HSE06 the passivant isn't only a cap, as it also bonds to other atoms: in charge +1 and 0, Ga149. Such a charge's energies aren't those of one bond. In HSE06's charge +2 the passivant has left the defect's own atoms, and bonds to O154. With the passivant: In HSE06's charge +2 every held start rebonded, so that the defect left the site at which it was made, or spread into the glass. A level to a charge that stayed includes that rearrangement, which needn't be undone when the carrier returns.", "HSE06": 0.09, "HISS": 0.33, "TASK": -0.6, "r²SCAN": -0.31}, {"member": "Ge in place of the Ga", "HSE06": 1.86, "HISS": 2.35, "TASK": 1.4, "r²SCAN": 1.29}, {"member": "H", "note": "In HSE06 these two charges are never the lowest together. In HSE06's charge +2 the passivant has left the defect's own atoms, and bonds to O219. In HSE06's charge +1 the passivant has left the defect's own atoms, and bonds to O219. With the passivant: In HSE06's charge +2 and +1 every held start rebonded, so that the defect left the site at which it was made, or spread into the glass. A level to a charge that stayed includes that rearrangement, which needn't be undone when the carrier returns. With the passivant: In HSE06's charge +2 and +1 one of the stack's own H atoms has left its bond (Ga141–H155), which makes another defect. Its energy and levels include that reaction.", "HSE06": 0.76, "HISS": 1.08, "TASK": -0.01}, {"member": "NH₂", "note": "In HSE06 these two charges are never the lowest together. The stack was built round an H atom at this site, so a larger passivant may have less room than one that was there as the insulator grew. In HSE06 the passivant isn't only a cap, as it also bonds to other atoms: in charge +2, O152; in charge 0, Ga149. Such a charge's energies aren't those of one bond.", "HSE06": 0.37, "HISS": 0.85, "TASK": -0.22, "r²SCAN": -0.1}, {"member": "O", "note": "The stack was built round an H atom at this site, so a larger passivant may have less room than one that was there as the insulator grew. In HSE06 the passivant isn't only a cap, as it also bonds to other atoms: in charge +1, O154; in charge 0, Ga149; in charge −1, Ga142 and Ga149. Such a charge's energies aren't those of one bond.", "HSE06": 0.95, "HISS": 1.32, "TASK": 0.07, "r²SCAN": 0.14}, {"member": "OH", "note": "The stack was built round an H atom at this site, so a larger passivant may have less room than one that was there as the insulator grew. In HSE06 the passivant isn't only a cap, as it also bonds to other atoms: in charge 0, Ga149. Such a charge's energies aren't those of one bond.", "HSE06": -0.54, "HISS": -0.34, "TASK": -1.2, "r²SCAN": -0.77}, {"member": "S", "note": "In HSE06 these two charges are never the lowest together. The stack was built round an H atom at this site, so a larger passivant may have less room than one that was there as the insulator grew. In HSE06 the passivant isn't only a cap, as it also bonds to other atoms: in charge +3, O152 and O259; in charge +2, O152; in charge +1, Ga149 and O154; in charge 0, Ga149; in charge −1, Ga142 and Ga149. Such a charge's energies aren't those of one bond. In HSE06's charge +5 the passivant has left the defect's own atoms, and bonds to O152, O223 and O259. In HSE06's charge +4 the passivant has left the defect's own atoms, and bonds to O152, O223 and O259. With the passivant: In HSE06's charge +5 and +4 every held start rebonded, so that the defect left the site at which it was made, or spread into the glass. A level to a charge that stayed includes that rearrangement, which needn't be undone when the carrier returns. With the passivant: In HSE06 these atoms have left their sites in the clean stack, by up to 1.6 Å: in charge +3, O152. The energies and levels of such a charge include that rearrangement. With the passivant: In HSE06's charge +5 and +4 the defect's rebonding has left Si198 short of a bond, about 4 Å away and 3.8 Å into the amorphous SiO₂ from interface 1, the Ga face, (0001), of GaN under SiO₂. A carrier on such an atom counts as staying at the defect, but the place given doesn't follow it there.", "HSE06": 2.2, "HISS": 2.59, "TASK": 1.5, "r²SCAN": 1.47}, {"member": "SH", "note": "In HSE06 these two charges are never the lowest together. The stack was built round an H atom at this site, so a larger passivant may have less room than one that was there as the insulator grew. In HSE06 the passivant isn't only a cap, as it also bonds to other atoms: in charge +2, O152; in charge 0, Ga149. Such a charge's energies aren't those of one bond. With the passivant: In r²SCAN charge +2 lies 0.65 eV lower, by its relaxation alone, once the defect has moved to a site nearby, which isn't counted here. With the passivant: In r²SCAN charge +1 lies 0.58 eV lower, by its relaxation alone, once the defect has moved to a site nearby, which isn't counted here.", "HSE06": 0.58, "HISS": 1.03, "TASK": -0.17, "r²SCAN": 0.08}, {"member": "Si in place of the Ga", "HSE06": 2.88, "HISS": 3.49, "TASK": 2.68, "r²SCAN": 2.35}], "agreement": {"margin": 0.05, "HISS against HSE06": {"on_each_member's_sign": {"agree": 11, "disagree": 0}, "on_each_pair's_order": {"agree": 51, "disagree": 0, "too_close_to_tell": 4}, "mean_difference": 0.394, "mean_absolute_difference_as_percent_of_the_mean_size": 38.1, "mean_absolute_difference_in_changes_between_members_as_percent_of_their_mean_size": 12.1}, "TASK against HSE06": {"on_each_member's_sign": {"agree": 6, "disagree": 4, "too_close_to_tell": 1}, "on_each_pair's_order": {"agree": 51, "disagree": 3, "too_close_to_tell": 1}, "mean_difference": -0.635, "mean_absolute_difference_as_percent_of_the_mean_size": 61.5, "mean_absolute_difference_in_changes_between_members_as_percent_of_their_mean_size": 18.9}, "r²SCAN against HSE06": {"on_each_member's_sign": {"agree": 7, "disagree": 2, "too_close_to_tell": 1}, "on_each_pair's_order": {"agree": 44, "disagree": 1}, "mean_difference": -0.519, "mean_absolute_difference_as_percent_of_the_mean_size": 48.9, "mean_absolute_difference_in_changes_between_members_as_percent_of_their_mean_size": 15.3}}}, {"quantity": "the level 0/−1 with the passivant, in eV over the valence edge of GaN", "methods_and_checks": ["Plane-wave PAW DFT, with waves that fade out about a cutoff of 510 eV and end at 561, the one k-point (¼, ¼, ¼) and 0.01 eV of Gaussian smearing. The meta-GGA r²SCAN and the screened hybrid HSE06 each relaxed all the atoms, at a fixed lattice. The learned potential PET-MAD proposed the forms. Each defect is in its lowest held charge, and a group such as OH is whole unless a note says otherwise. A layer's band edges are calculated apart, in the same functional on a k-mesh, and lined up by the potential at its inner atoms. They are the bulk material's, and lack a thin layer's confinement, though a monolayer's are those of the lone sheet. A crystal's have r²SCAN's shift from spin–orbit coupling, which nothing else has, and a glass's lie in the tails of its bands. Against 10 measured activation energies of H₂'s reaction with dangling bonds and of the H's loss, with zero-point terms, HSE06 was 0.35 eV off on average (16% of their size). That missed our marks, but beat predicting no change between like cases. The others' mean misses were: HISS 0.36 eV (17%), r²SCAN 0.39 eV (18%). At the Si and Ge of a channel, its barriers counted from H₂ in the gas were on average 0.33 eV too low (21%), and its energies to free an H atom 0.48 eV too high (18%). Some of the measured barriers count from H₂ dissolved in the oxide, which could move that first error by 0.1 eV (6%) either way. Those are all in Si, SiGe, SiC or SiO₂, and no other material's, passivant's or step's energy was checked. r²SCAN's anharmonic X–H stretches were on average 2.6% from 12 measured ones, some of them on free surfaces. That failed our check, as it did no better between like cases than predicting no change. Against 10 measured levels of dangling bonds at Si and SiC under SiO₂, HSE06 was 0.58 eV off on average (28% of the gap). That failed our check, as it did no better between like cases than predicting no change. On Si its +1/0 levels were on average 0.31 eV too low (28%), and its 0/−1 levels 0.13 eV too high (12%). On SiC those of a C adatom over a second-layer C, which may not be the measured centre, were 2.01 eV too high (62%). On the hollow site, which was tried afterwards, its +1/0 level was 0.43 eV too low (13%), and its 0/−1 level 0.92 eV too high (28%). Against 46 measured levels of main-group defects in bulk crystals, placed in the middle of such stacks' channels, HSE06 gave a value for 43, and was 0.13 eV off on average (7% of the gap). That missed our marks, but beat predicting no change between like cases. Against 24 measured levels of transition metals placed likewise, HSE06 was 0.18 eV off on average (13% of the gap). That passed our check. Against 9 measured levels in insulators, which are less surely assigned, HSE06 gave a value for 7, and was 0.54 eV off on average (8% of the insulator's calculated gap), mostly too low. That missed our marks, but beat predicting no change between like cases. Against 36 measured valence offsets at insulators, HSE06 was 0.73 eV off on average (36% of their size), mostly too low. That missed our marks, but beat predicting no change between like cases. HSE06's isotropic hyperfine couplings were a median of 22% from 9 measured ones. That missed our marks, but beat predicting no change between like cases. For SiO₂ on the polar faces of GaN, the HSE06 barrier for holes from GaN into amorphous SiO₂, at its (0001) face, is 1.16 eV (53%) under the median of 4 laboratories' measurements, which span 1.4 eV. For SiO₂ on the polar faces of GaN, the HSE06 barrier for holes from GaN into amorphous SiO₂, at its (000-1) face, is 1.60 eV (60%) under the median of 2 laboratories' measurements, which span 1.1 eV. For SiO₂ on the polar faces of GaN, the HSE06 barrier for electrons from GaN into amorphous SiO₂, at its (0001) face, is 0.31 eV (11%) over one laboratory's measurement. For SiO₂ on the polar faces of GaN, the HSE06 barrier for electrons from GaN into amorphous SiO₂, at its (000-1) face, is 1.10 eV (52%) over one laboratory's measurement."], "members": [{"member": "Br", "note": "The stack was built round an H atom at this site, so a larger passivant may have less room than one that was there as the insulator grew. In HSE06 the passivant isn't only a cap, as it also bonds to other atoms: in charge +2, Ga149, O152 and O154; in charge +1, Ga149. Such a charge's energies aren't those of one bond. In HSE06's charge 0 the passivant has left the defect's own atoms, and bonds to Ga142 and Ga149. In HSE06's charge −1 the passivant has left the defect's own atoms, and bonds to Ga142 and Ga149. In HSE06's charge −2 the passivant has left the defect's own atoms, and bonds to Ga149. With the passivant: In HSE06's charge 0, −1 and −2 every held start rebonded, so that the defect left the site at which it was made, or spread into the glass. A level to a charge that stayed includes that rearrangement, which needn't be undone when the carrier returns. With the passivant: In r²SCAN charge +1 lies 0.12 eV lower, by its relaxation alone, once the defect has moved to a site nearby, which isn't counted here.", "HSE06": 3.6, "HISS": 4.12, "TASK": 3.01, "r²SCAN": 2.9}, {"member": "O", "note": "The stack was built round an H atom at this site, so a larger passivant may have less room than one that was there as the insulator grew. In HSE06 the passivant isn't only a cap, as it also bonds to other atoms: in charge +1, O154; in charge 0, Ga149; in charge −1, Ga142 and Ga149. Such a charge's energies aren't those of one bond.", "HSE06": 1.04, "HISS": 1.58, "TASK": 0.41, "r²SCAN": 0.52}, {"member": "S", "note": "In HSE06 these two charges are never the lowest together. The stack was built round an H atom at this site, so a larger passivant may have less room than one that was there as the insulator grew. In HSE06 the passivant isn't only a cap, as it also bonds to other atoms: in charge +3, O152 and O259; in charge +2, O152; in charge +1, Ga149 and O154; in charge 0, Ga149; in charge −1, Ga142 and Ga149. Such a charge's energies aren't those of one bond. In HSE06's charge +5 the passivant has left the defect's own atoms, and bonds to O152, O223 and O259. In HSE06's charge +4 the passivant has left the defect's own atoms, and bonds to O152, O223 and O259. With the passivant: In HSE06's charge +5 and +4 every held start rebonded, so that the defect left the site at which it was made, or spread into the glass. A level to a charge that stayed includes that rearrangement, which needn't be undone when the carrier returns. With the passivant: In HSE06 these atoms have left their sites in the clean stack, by up to 1.6 Å: in charge +3, O152. The energies and levels of such a charge include that rearrangement. With the passivant: In HSE06's charge +5 and +4 the defect's rebonding has left Si198 short of a bond, about 4 Å away and 3.8 Å into the amorphous SiO₂ from interface 1, the Ga face, (0001), of GaN under SiO₂. A carrier on such an atom counts as staying at the defect, but the place given doesn't follow it there.", "HSE06": 1.66, "HISS": 2.17, "TASK": 0.94, "r²SCAN": 1.13}], "agreement": {"margin": 0.05, "HISS against HSE06": {"on_each_member's_sign": {"agree": 3, "disagree": 0}, "on_each_pair's_order": {"agree": 3, "disagree": 0}, "mean_difference": 0.523, "mean_absolute_difference_as_percent_of_the_mean_size": 24.9, "mean_absolute_difference_in_changes_between_members_as_percent_of_their_mean_size": 1.2}, "TASK against HSE06": {"on_each_member's_sign": {"agree": 3, "disagree": 0}, "on_each_pair's_order": {"agree": 3, "disagree": 0}, "mean_difference": -0.647, "mean_absolute_difference_as_percent_of_the_mean_size": 30.8, "mean_absolute_difference_in_changes_between_members_as_percent_of_their_mean_size": 5.1}, "r²SCAN against HSE06": {"on_each_member's_sign": {"agree": 3, "disagree": 0}, "on_each_pair's_order": {"agree": 3, "disagree": 0}, "mean_difference": -0.583, "mean_absolute_difference_as_percent_of_the_mean_size": 27.8, "mean_absolute_difference_in_changes_between_members_as_percent_of_their_mean_size": 7.0}}}]}